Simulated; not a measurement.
{"formula": "K2Pt(CN)4", "space_group": "Pccn", "property": "orbital make-up of the electronic states", "method": {"name": "r²SCAN, with Löwdin's projections of the states", "program": "our DFT code", "known_error": "In our tests on 61 crystals, our DFT code and VASP agreed within 0.05 eV on a centre and 1 point on a share nine times in ten, but another choice of orbitals often changes a share by 10 to 60% of itself, and typically moves a centre by 0.1 eV, or by 0.3 for an early metal's d and 0.7 for a metal's p."}, "notes": ["Our DFT code projects the states on free atoms' orbitals, made orthogonal by Löwdin's method, and our own script averages over energy, so counts and shares are approximate.", "A shell's centre is the mean energy of the middle 80% of its filled states, over all its element's atoms, and its marks are the means around their 10% and 90% points. Its count includes its share of the bonds, so a formally empty shell has one too.", "What a shell has below the lowest energy that is counted, as in the 2s bands of N, O and F, is left out, so its count can be short.", "Energies are from the valence-band top, and states are counted down to −12 eV, or −17 for K 3p. A shell may have gaps between its marks, so its centre is a mean and needn't be a level. Weight in a distant band can pull a mark far out, and the centre too.", "The shares of the highest filled and the lowest empty state are means over any states that are degenerate with them. Those within 0.3 eV can differ, since a flatter band nearby can outweigh that state.", "The rest of the states lies in shells that aren't named, such as most elements' outer s, or in no orbital, as between the atoms. Most metals' empty p shells aren't projected on, so their neighbours' counts and shares take in part of that weight.", "These states are calculated without spin–orbit coupling, which would split Pt 5d.", "The remaining notes are on the crystal's structure and ground state.", "The gap in r²SCAN is typically 20 to 30% too narrow, by our tests.", "With spin–orbit coupling a gap in r²SCAN is usually too narrow, so it needn't be nearer the real one than the gap without."], "caution": "The crystal's structure or ground state is in some doubt; see the notes after the results.", "values": {"filled_shells": {"K 3p": {"electrons_per_atom": 6.0, "centre_eV": -12.36, "lower_mark_eV": -12.4, "upper_mark_eV": -12.3}, "Pt 5d": {"electrons_per_atom": 8.6, "centre_eV": -3.01, "lower_mark_eV": -7.6, "upper_mark_eV": -1.1}, "C 2p": {"electrons_per_atom": 2.5, "centre_eV": -4.01, "lower_mark_eV": -7.6, "upper_mark_eV": -2.6}, "N 2p": {"electrons_per_atom": 3.6, "centre_eV": -3.26, "lower_mark_eV": -4.8, "upper_mark_eV": -1.7}}, "shares_within_0.3_eV_of_the_valence_band_top_percent": {"Pt 5d": 76, "C 2p": 4, "N 2p": 2, "the rest": 18}, "shares_within_0.3_eV_of_the_conduction_band_bottom_percent": {"N 2p": 39, "C 2p": 34, "Pt 5d": 1, "the rest": 26}, "shares_of_the_highest_filled_state_percent": {"Pt 5d": 77, "C 2p": 4, "N 2p": 1, "the rest": 17}, "shares_of_the_lowest_empty_state_percent": {"N 2p": 40, "C 2p": 34, "the rest": 26}}, "structure": {"cell": {"a": 9.079, "b": 13.689, "c": 7.017}, "sites": [["K", "8e", 0.1446, 0.6025, 0.2033], ["Pt", "4c", 0.25, 0.25, 0.4122], ["C", "8e", 0.0403, 0.2098, 0.9174], ["C", "8e", 0.1958, 0.1102, 0.4065], ["N", "8e", 0.0827, 0.6862, 0.5754], ["N", "8e", 0.165, 0.0278, 0.3973]], "relaxed_in": "r²SCAN", "starting_structure": "a measured one from the Crystallography Open Database"}, "ground_state": {"method": "r²SCAN", "program": "our DFT code", "energy_above_hull_meV_per_atom": 8, "magnetic_order": "none"}, "notes_on_the_results": {"notes": ["The highest energy at which K 3p holds most of the states is −12.28 eV, and the next band begins 3.15 eV above that.", "The remaining notes are on the crystal's structure and ground state.", "The ground state's band edges weren't searched for again with spin–orbit coupling, so its gap with that may be too wide."]}, "run_times": {"this_property": ["Our DFT code, r²SCAN single point with density of states (44 atoms, 36 k-points, 192-point k-mesh for the density of states): 2.0 min on 16 vCPUs (AMD EPYC)."]}}